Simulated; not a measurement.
{"formula": "Mg2ZnAl3", "space_group": "R-3m", "property": "relaxed structure and formation energy", "method": {"name": "r²SCAN", "program": "dft", "known_error": "On alloys and other crystals with few anions or none in our tests, it missed measured formation enthalpies by 0.05 eV per atom and volumes by 1.5% on average. Its competing phases and elements may have used any of our builds. Put on one zero, their energies agreed within 0.13 meV per atom in nine of ten, but about one magnetic run in fifty ended in another state."}, "notes": ["A learned potential took the relaxation's first steps, and DFT finished it. No distortion of lower symmetry was looked for, except any that an order of spins or orbitals brings, so the crystal may be unstable against one.", "The hull is built from a list of measured and predicted phases of these elements, in the same method. Most of those were relaxed by a learned potential and then loosely by DFT, which in a few left the potential's cell as it was.", "The states at the Fermi level are averaged over about 0.1 eV.", "The formation energy is relative to hcp Mg, hcp Zn and fcc Al.", "Our list of phases has no other structure of this formula, so none was compared."], "structure": {"cell": {"a": 5.417, "c": 12.649}, "sites": [["Mg", "6c", 0, 0, 0.3759], ["Zn", "3a", 0, 0, 0], ["Al", "9d", 0.5, 0, 0.5]], "relaxed_in": "r²SCAN", "before_relaxation": {"source": "a calculated one from the Alexandria database", "space_group": "R-3m", "cell": {"a": 5.412, "c": 13.062}, "sites": [["Mg", "6c", 0, 0, 0.3752], ["Zn", "3a", 0, 0, 0], ["Al", "9d", 0.5, 0, 0.5]]}}, "values": {"formation_energy_eV_per_atom": -0.027, "energy_above_hull_meV_per_atom": 24, "cohesive_energy_eV_per_atom": 2.64, "band_gap_eV": 0.0, "states_at_fermi_level_per_eV_per_atom": 0.42, "unenhanced_sommerfeld_coefficient_mJ_per_K2_per_mol_of_atoms": 0.99, "density_g_per_cm3": 3.02, "volume_Å3_per_atom": 17.86, "magnetic_order": "none", "dimensions_of_bonding": 3, "is_polar": false, "nearest_neighbours_Å": {"Zn–Al": 2.62, "Mg–Al": 3.07}, "neighbours": {"Mg": "9 Al (3 at 3.07 and 6 at 3.13 Å), 4 Mg (1 at 3.14 and 3 at 3.31 Å) and 3 Zn at 3.17 Å", "Zn": "6 Al at 2.62 Å and 6 Mg at 3.17 Å [icosahedron]", "Al": "2 Zn at 2.62 Å, 4 Al at 2.71 Å and 6 Mg (2 at 3.07 and 4 at 3.13 Å) [icosahedron]"}, "lowest_mixture_of_other_formulas": [{"formula": "MgAl2", "space_group": "P6_3/mmc", "share_of_atoms": 0.75, "formation_energy_eV_per_atom": -0.012, "structure_is_from": "the Materials Project"}, {"formula": "MgZn2", "space_group": "P6_3/mmc", "share_of_atoms": 0.25, "formation_energy_eV_per_atom": -0.165, "structure_is_from": "the Materials Project"}], "energy_above_that_mixture_meV_per_atom": 24}, "notes_on_the_results": {"notes": ["The relaxed crystal is itself among the listed phases, one from Alexandria.", "No moments survive from a start with parallel spins."]}, "run_times": {"relaxation_and_ground_state": ["The learned potential PET-MAD, first guess at the structure, which DFT may not use (6 atoms): 9 s on 4 vCPUs (AMD EPYC).", "r²SCAN single point, 3 runs (6 atoms): from 6 s (108 k-points, spin-polarised) to 8 s (7×7×7 k-mesh, spin-polarised, light settings) on 4 vCPUs (AMD EPYC), summing to 20 s.", "r²SCAN relaxation, 2 runs (6 atoms, 7×7×7 k-mesh): 9 s (5 steps) and 10 s (4 steps) on 4 vCPUs (AMD EPYC).", "r²SCAN relaxation (6 atoms, 1,024 k-points, 5 steps): 10 s on 16 vCPUs (AMD EPYC).", "r²SCAN single point with band energies (6 atoms, 484 k-points, bands at 247 k-points): 12 s on 4 vCPUs (AMD EPYC).", "Together these used 6.7 vCPU-minutes."]}}